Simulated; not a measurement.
{"formula": "Ti4SnC2Sb", "space_group": "P-6m2", "property": "Mössbauer parameters", "of": {"nucleus": "119Sn"}, "method": {"name": "r²SCAN", "program": "dft", "known_error": "In our tests its isomer shifts missed 27 measured ones by 0.12 mm/s on average, and its splittings were typically a quarter off, and too large for tin(II)."}, "notes": ["The parameters are for atoms at rest. Velocities are for the γ ray of 23.87 keV. The splitting has the sign of eQVzz, for the excited level's tabulated quadrupole moment Q of −132 mb (Stone, IAEA, INDC(NDS)-0833, 2021).", "The isomer shift is against CaSnO₃ or SnO₂, from the density at the nucleus by a straight line that is fitted to the measured shifts of 27 sites. How well it ranks similar crystals hasn't been tested.", "Spin–orbit coupling is left out, which can move the gradients at and beside Sn and Sb. In our tests it moved some heavy elements' by next to nothing, and Bi's in Bi₂Se₃ by over half."], "values": {"sites": {"Sn": {"isomer_shift_mm_per_s": 2.05, "quadrupole_splitting_mm_per_s": 2.51, "Vzz_1e21_V_per_m2": -30.3, "asymmetry": 0, "Vzz_axis": "along c"}}}, "structure": {"cell": {"a": 3.202, "c": 13.429}, "sites": [["Ti", "2g", 0, 0, 0.336], ["Ti", "2h", "1/3", "2/3", 0.1723], ["Sn", "1a", 0, 0, 0], ["C", "2i", "2/3", "1/3", 0.2537], ["Sb", "1d", "1/3", "2/3", 0.5]], "relaxed_in": "r²SCAN", "starting_structure": "a calculated one from the Open Quantum Materials Database"}, "ground_state": {"method": "r²SCAN", "program": "dft", "energy_above_hull_meV_per_atom": 32, "magnetic_order": "none"}, "notes_on_the_results": {"notes": ["By Löwdin's projections, Sn's valence shell holds 1.47 s and 2.93 p electrons, of which the p orbital along the axis of Vzz holds 1.26 electrons, and the two across it 0.83 each on average. These counts move charge from anions to cations, so they compare only between sites with like neighbours, and to about 0.03 electron. In our tests such counts followed large changes of a gradient, but not always those of about 10%. In a few test crystals an s electron was worth about +3.6 mm/s of shift, and a p electron −0.4."]}, "run_times": {"this_property": ["r²SCAN single point with electric field gradients (8 atoms, 3,750 k-points): 16 s on 16 vCPUs (AMD EPYC).", "r²SCAN single point with electric field gradients (8 atoms, 2,000 k-points): 28 s on 4 vCPUs (AMD EPYC).", "r²SCAN single point (8 atoms, 900 k-points): 25 s on 4 vCPUs (AMD EPYC).", "Together these used 7.8 vCPU-minutes."]}}